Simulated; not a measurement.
{"formula": "SrIrB", "space_group": "Cmce", "property": "relaxed structure and formation energy", "method": {"name": "r²SCAN", "program": "our DFT code", "known_error": "On alloys and other crystals with few anions or none in our tests, it missed measured formation enthalpies by 0.05 eV per atom and volumes by 1.5% on average. Its competing phases and elements may have used any of our builds. Put on one zero, their energies agreed within 0.13 meV per atom in nine of ten, but about one magnetic run in fifty ended in another state."}, "notes": ["A learned potential took the relaxation's first steps, and DFT finished it. No distortion of lower symmetry was looked for, except any that an order of spins or orbitals brings, so the crystal may be unstable against one.", "The values with spin–orbit coupling rest on a further run, with no atom moved. All the others leave it out. In our tests on six compounds, our DFT code and VASP differed by 0.01 eV per atom on average in the coupling's effect on the formation energy.", "The hull is built from a list of measured and predicted phases of these elements, in the same method. Most of those were relaxed by a learned potential and then loosely by DFT, which in a few left the potential's cell as it was.", "In our tests the cohesive energies of 22 transition metals missed by 0.4 eV per atom on average, and a compound carries its elements' errors in proportion.", "The states at the Fermi level are averaged over about 0.1 eV.", "The formation energy is relative to fcc Sr (ferromagnetic in r²SCAN, unlike the real metal; the moments lower that metal by about 8 meV per Sr atom), fcc Ir and α-rhombohedral B.", "Our list of phases has no other structure of this formula, so none was compared."], "structure": {"cell": {"a": 9.496, "b": 7.079, "c": 7.041}, "sites": [["Sr", "8d", 0.1886, 0, 0], ["Ir", "8f", 0, 0.1384, 0.3632], ["B", "8f", 0, 0.1547, 0.6575]], "relaxed_in": "r²SCAN", "before_relaxation": {"source": "a guess, made by putting other elements into another crystal's structure, and relaxing or resizing it with learned potentials", "space_group": "Cmce", "cell": {"a": 9.451, "b": 7.072, "c": 7.093}, "sites": [["Sr", "8d", 0.186, 0, 0], ["Ir", "8f", 0, 0.1361, 0.3646], ["B", "8f", 0, 0.1581, 0.6578]]}}, "values": {"formation_energy_eV_per_atom": -0.592, "energy_above_hull_meV_per_atom": 14, "cohesive_energy_eV_per_atom": 5.63, "band_gap_eV": 0.0, "states_at_fermi_level_per_eV_per_atom": 0.27, "unenhanced_sommerfeld_coefficient_mJ_per_K2_per_mol_of_atoms": 0.64, "density_g_per_cm3": 8.16, "volume_Å3_per_atom": 19.72, "magnetic_order": "none", "formation_energy_with_spin_orbit_eV_per_atom": -0.581, "band_gap_with_spin_orbit_eV": 0.0, "states_at_fermi_level_with_spin_orbit_per_eV_per_atom": 0.29, "dimensions_of_bonding": 3, "is_polar": false, "nearest_neighbours_Å": {"Ir–B": 2.06, "Sr–B": 3.2}, "neighbours": {"Sr": "6 B (2 at 3.20, 2 at 3.23 and 2 at 3.34 Å), 6 Ir (2 at 3.26 and 4 at 3.27 Å) and 5 Sr (1 at 3.58, 2 at 3.71 and 2 at 3.73 Å)", "Ir": "3 B (1 at 2.06 and 2 at 2.08 Å), 1 Ir at 2.75 Å and 6 Sr (2 at 3.26 and 4 at 3.27 Å) [distorted IrB₃ trigonal plane]", "B": "3 Ir (1 at 2.06 and 2 at 2.08 Å) and 6 Sr (2 at 3.20, 2 at 3.23 and 2 at 3.34 Å)"}, "lowest_mixture_of_other_formulas": [{"formula": "SrIr2B2", "space_group": "Fddd", "share_of_atoms": 0.833, "formation_energy_eV_per_atom": -0.728, "structure_is_from": "the Materials Project"}, {"formula": "Sr", "share_of_atoms": 0.167}], "energy_above_that_mixture_meV_per_atom": 14}, "notes_on_the_results": {"notes": ["The relaxed crystal is itself among the listed phases, one built by analogy with a form of CaIrB.", "No lower state came from starting with parallel spins.", "It has no gap, as the valence and conduction bands overlap, by at least 0.43 eV.", "With spin–orbit coupling it has no gap, as the valence and conduction bands overlap by at least 0.37 eV. Without it there is none, as they overlap by at least 0.43 eV. The two overlaps come from different k-points, so a change in them needn't all be the coupling's."]}, "run_times": {"relaxation_and_ground_state": ["The learned potential PET-MAD, first guess at the structure, which DFT may not use (12 atoms): 11 s on 4 vCPUs (AMD EPYC).", "Our DFT code, r²SCAN single point, 4 runs (12 atoms): from 11 s (144 k-points, light settings) to 18 s (144 k-points, spin-polarised, light settings) on 4 vCPUs (AMD EPYC), summing to 58 s.", "Our DFT code, r²SCAN single point (12 atoms, 392 k-points): 9 s on 16 vCPUs (AMD EPYC).", "Our DFT code, r²SCAN relaxation (12 atoms, 192 k-points, 5 steps): 12 s on 16 vCPUs (AMD EPYC).", "Our DFT code, r²SCAN single point with band energies, 4 runs (12 atoms, 192 k-points): from 9 s (bands at 55 k-points) to 22 s (bands at 540 k-points) on 16 vCPUs (AMD EPYC), summing to 58 s.", "Our DFT code, r²SCAN single point with density of states (12 atoms, 84 k-points, 672-point k-mesh for the density of states): 12 s on 16 vCPUs (AMD EPYC).", "Our DFT code, r²SCAN+SOC single point with density of states (12 atoms, 84 k-points, 672-point k-mesh for the density of states): 27 s on 16 vCPUs (AMD EPYC).", "Our DFT code, r²SCAN+SOC single point with band energies (12 atoms, 84 k-points, bands at 14 k-points): 14 s on 16 vCPUs (AMD EPYC).", "Together these used 40 vCPU-minutes."]}}